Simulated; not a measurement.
{"formula": "NbAlB4", "space_group": "P6/mmm", "property": "relaxed structure and formation energy", "method": {"name": "r²SCAN", "program": "dft", "known_error": "On alloys and other crystals with few anions or none in our tests, it missed measured formation enthalpies by 0.05 eV per atom and volumes by 1.5% on average. Its competing phases and elements may have used any of our builds. Put on one zero, their energies agreed within 0.13 meV per atom in nine of ten, but about one magnetic run in fifty ended in another state."}, "notes": ["A learned potential took the relaxation's first steps, and DFT finished it. No distortion of lower symmetry was looked for, except any that an order of spins or orbitals brings, so the crystal may be unstable against one.", "The hull is built from a list of measured and predicted phases of these elements, in the same method. Most of those were relaxed by a learned potential and then loosely by DFT, which in a few left the potential's cell as it was.", "In our tests the cohesive energies of 22 transition metals missed by 0.4 eV per atom on average, and a compound carries its elements' errors in proportion.", "The states at the Fermi level are averaged over about 0.1 eV.", "The formation energy is relative to bcc Nb, fcc Al and α-rhombohedral B.", "Our list of phases has no other structure of this formula, so none was compared."], "structure": {"cell": {"a": 2.999, "c": 6.824}, "sites": [["Nb", "1a", 0, 0, 0], ["Al", "1b", 0, 0, 0.5], ["B", "4h", "1/3", "2/3", 0.2621]], "relaxed_in": "r²SCAN", "before_relaxation": {"source": "a calculated one, made by putting other elements into a structure from the Materials Project or the Crystallography Open Database and relaxing it with the learned potential PET-OMat", "space_group": "P6/mmm", "cell": {"a": 3.028, "c": 6.743}, "sites": [["Nb", "1a", 0, 0, 0], ["Al", "1b", 0, 0, 0.5], ["B", "4h", "1/3", "2/3", 0.2611]]}}, "values": {"formation_energy_eV_per_atom": -0.41, "energy_above_hull_meV_per_atom": 22, "cohesive_energy_eV_per_atom": 6.21, "band_gap_eV": 0.0, "states_at_fermi_level_per_eV_per_atom": 0.12, "unenhanced_sommerfeld_coefficient_mJ_per_K2_per_mol_of_atoms": 0.28, "density_g_per_cm3": 5.1, "volume_Å3_per_atom": 8.86, "magnetic_order": "none", "dimensions_of_bonding": 3, "is_polar": false, "nearest_neighbours_Å": {"B–B": 1.73, "Al–B": 2.37, "Nb–B": 2.49}, "neighbours": {"Nb": "12 B at 2.49 Å and 6 Nb at 3.00 Å", "Al": "12 B at 2.37 Å", "B": "3 B at 1.73 Å, 3 Al at 2.37 Å and 3 Nb at 2.49 Å"}, "shortest_distances_of_other_pairs_Å": {"Al–Al": 3.0, "Nb–Al": 3.41}, "lowest_mixture_of_other_formulas": [{"formula": "Nb5B12", "space_group": "R-3m", "share_of_atoms": 0.567, "formation_energy_eV_per_atom": -0.719, "structure_is_from": "our own calculations"}, {"formula": "Al23B50", "space_group": "P-1", "share_of_atoms": 0.389, "formation_energy_eV_per_atom": -0.065, "structure_is_from": "the Materials Project"}, {"formula": "Al", "share_of_atoms": 0.044}], "energy_above_that_mixture_meV_per_atom": 22}, "notes_on_the_results": {"notes": ["The relaxed crystal is itself among the listed phases, one from OQMD.", "No moments survive from a start with parallel spins.", "Its electrons could fill whole bands, but these overlap the next by at least 1.32 eV."]}, "run_times": {"relaxation_and_ground_state": ["The learned potential PET-MAD, first guess at the structure, which DFT may not use (6 atoms): 15 s on 4 vCPUs (Intel Xeon).", "r²SCAN single point, 4 runs (6 atoms): from 5 s (720 k-points, light settings) to 9 s (720 k-points, spin-polarised, light settings) on 4 vCPUs (AMD EPYC), summing to 28 s.", "r²SCAN relaxation (6 atoms, 882 k-points, 7 steps): 12 s on 4 vCPUs (AMD EPYC).", "r²SCAN relaxation (6 atoms, 2,312 k-points, 6 steps): 6 s on 16 vCPUs (AMD EPYC).", "r²SCAN single point with band energies (6 atoms, 1,014 k-points, bands at 320 k-points): 11 s on 4 vCPUs (AMD EPYC).", "Together these used 6.0 vCPU-minutes."]}}